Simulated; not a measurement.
{"formula": "Pd5Te", "space_group": "C2/m", "property": "surface energy and work function", "of": {"face": "(0 1 0)", "termination": "Pd5Te, with Pd5Te at 2.23 Å beneath it as cut"}, "method": {"name": "r²SCAN on a slab", "program": "dft", "known_error": "In our r²SCAN tests, work functions were 0.2 eV too low on average and up to 0.7 (37 faces of 16 crystals), and five elements' mean surface energies within 21% of measurement; compounds' are untested."}, "notes": ["The surface stress is rough: in our test on one face of a metal, it went from 0.8 to 1.9 N/m with the mesh and the thickness.", "The cut breaks 36.8 Pd–Pd (2.79 to 3.12 Å) and 9.2 Pd–Te (2.69 Å) bonds per nm², for the two new faces together.", "The slab is bare and stoichiometric. A learned potential (PET-OMat) chose its cut and starting positions, from which r²SCAN relaxed it. A reconstruction may have been missed, and no other thickness was tried.", "The values leave out spin–orbit coupling."], "caution": "The crystal's structure or ground state is in some doubt; see the notes after the results.", "values": {"surface_energy_J_per_m2": 1.1, "work_function_eV": 4.9, "tensile_surface_stress_averaged_over_directions_N_per_m": 2.0, "outer_atoms_move_out_from_slab_middle_A": {"Pd": {"least": -0.16, "greatest": -0.03}, "Te": 0.13}}, "structure": {"cell": {"a": 9.335, "b": 4.458, "c": 5.48, "beta": 121.8}, "sites": [["Pd", "2a", 0, 0, 0], ["Pd", "4i", 0.3185, 0, 0.6792], ["Pd", "4i", 0.3488, 0, 0.1968], ["Te", "2c", 0, 0, 0.5]], "relaxed_in": "r²SCAN", "starting_structure": "a calculated one from the Alexandria database", "slab": {"atoms": 30, "thickness_A": 11.1, "surface_cell": {"a": 5.48, "b": 7.95, "gamma": 86.0}}}, "ground_state": {"method": "r²SCAN", "program": "dft", "energy_above_hull_meV_per_atom": 21, "magnetic_order": "none"}, "notes_on_the_results": {"notes": ["The remaining notes are on the crystal's structure and ground state.", "The crystal lies 21 meV per atom above another structure of this formula, one built by analogy with a form of Pd₅As, in space group C2/m too but with its atoms arranged differently."]}, "run_times": {"this_property": ["The learned potential PET-OMat, first guess at the structure, which DFT may not use (6 atoms): 8 s on 4 vCPUs (AMD EPYC).", "The learned potential PET-OMat, screening and relaxations of candidate slabs, 4 runs (at most 112 atoms): from 39 s (1 face) to 4.5 min (15 faces) on 16 vCPUs, summing to 6.8 min.", "r²SCAN relaxation in a fixed cell, 4 runs (cell with vacuum, 4 steps): from 54 s (18 atoms, 81 k-points) to 2.4 min (36 atoms, 35 k-points) on 16 vCPUs (Intel Xeon), summing to 5.9 min.", "r²SCAN single point, 8 runs: from 26 s (6 atoms, 2,100 k-points) to 3.5 min (36 atoms, 77 k-points, cell with vacuum) on 16 vCPUs, summing to 9.3 min.", "Together these used 5.9 vCPU-hours.", "These runs were for 4 cuts of its faces together."]}}